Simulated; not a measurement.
{"formula": "AgAsSe2", "space_group": "R-3m", "property": "relaxed structure and ground state", "method": {"name": "r²SCAN0", "program": "dft", "in_general": "The crystal is relaxed with density functional theory in a plane-wave PAW code, using r²SCAN0, a hybrid of r²SCAN with a quarter of exact exchange, with spin. DFT starts from a learned potential's guess (PET-MAD or PET-OMat) where that lies near the starting structure, and from the starting structure too where the guess goes far. A few collinear magnetic orders are tried wherever a moment survives, and the relaxation keeps the starting symmetry unless such an order lowers it. All this is at 0 K, for perfectly ordered crystals, without zero-point energy, spin–orbit coupling, a Hubbard U or long-range dispersion forces. Here r²SCAN relaxes each crystal first and searches its magnetic orders. r²SCAN0 then relaxes it again on a coarser k-mesh, and its energy is corrected to the usual mesh by the change that r²SCAN shows between the two. In HSE06, where we tested it, that leaves an error of about 2 meV per atom in an insulator, and up to 20 in a metal. Where both functionals give a crystal no moments and a gap of over 0.15 eV, and r²SCAN shows that the coarser mesh displaces its structure, that is corrected in the same way.", "caveats": ["Here k is in the reciprocal axes of the conventional cell. r²SCAN0 is meant for wide gaps. In our tests, those that it put under 5 eV were 0.8 eV too wide on average."]}, "values": {"volume_Å3_per_atom": 21.35, "density_g_per_cm3": 6.62, "formation_energy_eV_per_atom": -0.068, "band_gap_eV": 1.06, "least_direct_gap_eV": 1.84, "magnetic_order": "none"}, "structure": {"cell": {"a": 3.87, "c": 19.752}, "sites": [["Ag", "3a", 0, 0, 0], ["As", "3b", 0, 0, 0.5], ["Se", "6c", 0, 0, 0.2432]], "relaxed_in": "r²SCAN0", "starting_structure": "a measured one from the Crystallography Open Database", "before_relaxation": {"space_group": "R-3m", "cell": {"a": 3.915, "c": 20.376}, "sites": [["Ag", "3a", 0, 0, 0], ["As", "3b", 0, 0, 0.5], ["Se", "6c", 0, 0, 0.24]]}}, "measured": ["Measured at an unlisted temperature: a = 3.915 Å and c = 20.376 Å (Izvestiya Vysshikh Uchebnykh Zavedenii, Khimiya i Khimicheskaya Tekhnologiya 28, 7, 1985; COD 1509200). The relaxed volume is 5.3% smaller. In the measured cell, the relaxed fractional coordinates put every atom within 0.07 Å of its measured place."], "notes_on_the_results": {"notes": ["Relaxed AgAsSe₂: space group R-3m, 4 atoms in the primitive cell, 21.35 Å³ per atom, 6.62 g/cm³", "Neighbours: Ag has 6 Se at 2.86 Å [AgSe₆ octahedron, angles 85 to 95°]. As has 6 Se at 2.70 Å [AsSe₆ octahedron]. Se has 3 As at 2.70 Å and 3 Ag at 2.86 Å. The shortest Ag–Ag distance is 3.87 Å.", "Formation energy: −0.068 eV per atom, from fcc Ag (space group Fm-3m), grey As (space group R-3m) and trigonal Se (space group P3_121).", "Magnetism: no moments. No lower state with moments came from a search in r²SCAN, or from a start with high spins in r²SCAN0.", "r²SCAN had relaxed the crystal to 21.45 Å³ per atom. On r²SCAN0's coarser k-mesh, r²SCAN has false forces of up to 0.03 eV/Å and a false stress of up to 0.21 GPa, which couldn't be corrected for. So the structure is less sure than usual.", "Band gap (r²SCAN0): 1.06 eV, indirect, from a point near k = (0.22, 0.22, 0) to a point near k = (0, 0.17, 0.38). The least direct gap is 1.84 eV, at a point near k = (0, 0.19, 0.17). On this structure r²SCAN's gap is 0.12 eV, and its least direct gap is 0.88 eV. Here k is in the reciprocal axes of the conventional cell. r²SCAN0 is meant for wide gaps. In our tests, those that it put under 5 eV were 0.8 eV too wide on average."]}, "run_times": {"this_calculation": ["r²SCAN single point, 7 runs (4 atoms): from 3 s (500 k-points) to 8 s (108 k-points, spin-polarised) on 4 vCPUs, summing to 35 s.", "r²SCAN relaxation, 2 runs (4 atoms, 5 steps): 17 s (256 k-points) and 26 s (512 k-points) on 4 vCPUs (Intel Xeon).", "r²SCAN0 single point, 5 runs (4 atoms): from 10 s (196 k-points) to 35 s (108 k-points, spin-polarised) on 16 vCPUs, summing to 1.8 min.", "PBEsol+U single point (4 atoms, 32 k-points, spin-polarised): 3 s on 4 vCPUs (AMD EPYC).", "r²SCAN0 relaxation (4 atoms, 108 k-points, 5 steps): 60 s on 16 vCPUs (AMD EPYC).", "r²SCAN single point with band energies, 4 runs (4 atoms, 256 k-points): from 3 s (bands at 11 k-points) to 8 s (bands at 155 k-points) on 4 vCPUs (Intel Xeon), summing to 20 s.", "r²SCAN0 single point with band energies (4 atoms, 196 k-points, bands at 7 k-points): 37 s on 16 vCPUs (AMD EPYC).", "Together these used 62 vCPU-minutes."]}}